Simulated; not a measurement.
{"formula": "SrCaS6", "space_group": "C2", "property": "spin–orbit splittings at the band edges", "method": {"name": "r²SCAN with spin–orbit coupling", "program": "dft", "known_error": "In our tests on 11 semiconductors with no atom heavier than tellurium, r²SCAN's split-off energies were typically 5% under the measured ones (in Carrier and Wei, arXiv:cond-mat/0403409), while its gaps are usually too narrow, and its spin splittings have had only one test against measurement (Sakano et al., arXiv:1205.3005)."}, "notes": ["The bands, and so the gap, were made self-consistent with spin–orbit coupling, with no atom moved.", "Coordinates of k are in the reciprocal axes of the conventional cell.", "The remaining notes are on the crystal's structure and ground state.", "The gap in r²SCAN is typically 20 to 30% too narrow, by our tests."], "structure": {"cell": {"a": 7.881, "b": 7.075, "c": 6.838, "beta": 90.7}, "sites": [["Sr", "2a", 0, 0, 0], ["Ca", "2b", 0, 0.495, 0.5], ["S", "2a", 0, 0.456, 0], ["S", "2b", 0, 0.9697, 0.5], ["S", "4c", 0.1583, 0.6331, 0.8441], ["S", "4c", 0.1751, 0.1493, 0.6342]], "relaxed_in": "r²SCAN", "starting_structure": "a calculated one from the Open Quantum Materials Database"}, "values": {"r²SCAN_gap_without_the_coupling_eV": 1.29, "r²SCAN_gap_with_the_coupling_eV": 1.29, "valence_top_at": "zone-boundary point k = (1, 0, 0)", "conduction_bottom_at": "zone-boundary point k = (1, 0, 0)", "valence_spin_splitting_meV": 0, "valence_spin_splitting_coefficient_α_eV_Å": "under 0.05", "conduction_spin_splitting_meV": 0, "conduction_spin_splitting_coefficient_α_eV_Å": "under 0.05"}, "ground_state": {"method": "r²SCAN", "program": "dft", "energy_above_hull_meV_per_atom": 66, "magnetic_order": "none"}, "notes_on_the_results": {"notes": ["Without the coupling, neither edge is a threefold level that lies clear of the other bands, so no split-off energy is given.", "Spins at the valence edge: the band's two branches lie within 1 meV of each other. Near the zone-boundary point k = (1, 0, 0) they have no splitting that is linear in k, or one with a coefficient under 0.05 eV Å. The fit gives about 0.011, which is too small to be resolved here.", "Spins at the conduction edge: the band's two branches lie within 1 meV of each other. Near the zone-boundary point k = (1, 0, 0) they have no splitting that is linear in k, or one with a coefficient under 0.05 eV Å. The fit gives about 0.030, which is too small to be resolved here."]}, "run_times": {"this_property": ["r²SCAN+SOC single point with band energies (8 atoms, 60 k-points, with a search for the band edges over many further k-points): 22 s on 16 vCPUs (AMD EPYC)."]}}